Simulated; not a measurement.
{"title": "HF splitting its H–F bond over GaF and N, with a second HF as the proton's relay, on GaN(0001), with three F for every four top Ga atoms, at site 2", "sort": "a cation's further halogenation", "process": "chemical etching, by neutral molecules or atoms in a vacuum, with no ions, light or solvent", "equation": "*GaF + *N + HF(g) + HF(g) → *GaF–F + *N–H + HF(g), where F115 is shared with Ga89", "notation": "A star marks an atom that is bound to the rest of the solid, a dot a dangling bond, and (g) one molecule or atom in the gas. A cation is written with every halogen that touches it, shared ones included, and without its other anions, so that isn't its valence.", "surface": "GaN(0001), with three F for every four top Ga atoms.", "molecules": ["HF, hydrogen fluoride"], "series": [{"series": "A molecule parts over two of the surface's atoms (the etchant: HF; the surface: GaN(0001), with three F for every four top Ga atoms; the site: 2; the cation's halogens: F; the atoms to which its halves are drawn: Ga and N)", "what_changes": "the proton's relay", "here": "HF"}, {"series": "A molecule parts over two of the surface's atoms (the etchant: HF; the proton's relay: HF; the cation's halogens: F; the atoms to which its halves are drawn: a cation and N)", "what_changes": "the surface and its site", "here": "GaN(0001), with three F for every four top Ga atoms; site 2, Ga and N"}], "method": {"slab": "The slab was cut from the bulk crystal, with 4 bilayers, and H on three in four of the back's N atoms, which fills its bands. The lowest 2 bilayers and those H are held. The top's arrangement is the lowest in DFT of several that annealing with the learned potential PET-MAD-S proposed. For this record DFT relaxed all but the 57 held atoms of the slab's 114 (Ga₄₈N₄₈H₉F₉), in a periodic cell of 11.01 by 11.01 Å at 120° (1.05 nm²) that is 25 Å high.", "dft": "Plane-wave PAW DFT, with a cutoff of 570 eV (around which the plane waves fade out), a 2×2 mesh of k-points shifted from Γ by 0.5 and 0.5 of a step, Gaussian smearing of 0.01 eV and a dipole correction. Each gas is one molecule in a box, at the same cutoff. Structures were converged on r²SCAN+rVV10's own forces, to 0.03 eV/Å unless a doubt says otherwise, by our optimiser, in which a learned potential only chooses the next point. Each energy is then a single point with a search for lower electronic states, magnetic ones included. The values in HSE06-D3(BJ), rev-vdW-DF2, RPBE and ωB97M-V are such single points on r²SCAN+rVV10's structures, and not those methods' own minima or saddles. RPBE has no dispersion term, so can put a state that dispersion binds, as it does a large adsorbed molecule, far too high.", "search": "Paths were searched with the potential PET-MAD (PET-MAD-S 1.6, learned from r²SCAN without spin), with D3(BJ) added. From 3 choices of reacting atoms it relaxed 240 poses with the bonds half made, tried to climb from 48 of them to saddles, and drove the bonds from 78 other starts, and found 0 paths. A path, or another reaction altogether, may exist. Beside those counts, a second search from 40 new starts, with another learned potential, offered DFT no further path. The lowest product was also sought by a second search, from new starts.", "zero_point_terms": "They are harmonic, from the vibrations of 12 atoms at and around the reacting bonds, with all the others held."}, "known_errors": ["This sort of step hasn't been checked against measurements. Where 17 saddles from the same search were set against experiments, mostly for small molecules on silicon and metals, r²SCAN+rVV10's energy from the gas was off by 0.38 eV on average (70% of their mean size), and too low in 16.", "In a random 44 steps with a whole barrier, a harder search from another seed moved that by a mean 0.04 eV (3%), and lowered no highest saddle by over 0.05 eV, but in two it found only a barrier 0.3 or 0.5 eV (5 or 48%) higher. Of eight with a partial or stray path, it lowered one by 1.05 eV (75% of those barriers' mean). Of 11 with no barrier, it gave a saddle in one. ", "Energies are electronic ones, extrapolated to no smearing, with no zero-point, thermal or entropy terms and no spin–orbit coupling. They hold for this slab and coverage, and the slab's size wasn't varied for this case."], "doubts": ["Some of these results are doubtful; see the notes after them."], "reacting_bonds": {"mechanism_searched": "The molecule's F goes to Ga. Its H goes to N. The proton goes by way of a second HF, which takes it and gives up one of its own.", "where_the_product's_search_began": "over two bonded atoms", "bonds_to_form": ["Ga92–F115", "F117–H116", "N83–H118"], "bonds_to_break": ["F115–H116", "F117–H118"], "bonds_free_to_break_or_stay": ["Ga92–N83"]}, "outcome": "No path for this step was found, so the barrier is unknown. The search ended thus: “The search with the potential found no path.” The product is the lowest that a separate search with the potential found, relaxed by DFT.", "values": [{"quantity": "barrier", "definition": "No path was found.", "eV": null}, {"quantity": "reaction energy", "definition": "The energy of the products apart less that of the reactants apart. It's negative where the step releases energy.", "eV": {"r²SCAN+rVV10": -0.96, "HSE06-D3(BJ)": -0.64, "rev-vdW-DF2": -0.54, "RPBE": 0.05, "ωB97M-V": -0.83}, "agreement": "The slab's 4 methods with dispersion agree on the sign, and span 0.42 eV, or 44% of r²SCAN+rVV10's value. RPBE, without dispersion, has the opposite sign to r²SCAN+rVV10.", "zero_point_term_to_add_eV": {"r²SCAN+rVV10": 0.13}}], "states": {"about": "All of these are r²SCAN+rVV10's, unless a key names another method. An atom's number is its place in the cell, and a bonded neighbour is any atom within about 1.3 times the sum of the covalent radii, which at a saddle can be a mere contact. Stiff vibrations are the harmonic ones above 1300 cm⁻¹, of the atoms around the reacting bonds alone. A slab's gap and edges are those of the whole thin slab at its k-points, surface states and underside included, so they aren't the material's own. Those points omit Γ, so they can overstate even the slab's gap, and serve only to compare states. Where a molecule has no bound empty level, its LUMO is a state of its box. The dipole is the whole cell's, and is positive where its positive end is on top.", "in_order": [{"state": "the surface before the step", "is": "a minimum", "lengths_Å": {"Ga92–N83": 1.97}, "bonded_neighbours_Å": {"N83": "Ga95 1.95, Ga92 1.97, Ga87 1.98, Ga71 1.99", "Ga92": "F110 1.77, N80 1.95, N83 1.97, N79 1.97"}, "bader_charges_e": {"N83": -1.61, "Ga92": 1.78}, "gap_eV": {"r²SCAN+rVV10": 2.93, "HSE06-D3(BJ)": 3.7}, "band_edges_from_the_vacuum_eV": {"r²SCAN+rVV10": {"highest_filled": -8.45, "lowest_empty": -5.52}, "HSE06-D3(BJ)": {"highest_filled": -9.04, "lowest_empty": -5.35}}, "dipole_e_Å": -2.35}, {"state": "the first arriving gas", "is": "a molecule of HF", "lengths_Å": {"F115–H116": 0.92}, "stiff_vibrations_per_cm": [4095], "bonded_neighbours_Å": {"F115": "H116 0.92", "H116": "F115 0.92"}, "bader_charges_e": {"F115": -0.72, "H116": 0.72}, "homo_lumo_gap_eV": {"r²SCAN+rVV10": 9.73, "HSE06-D3(BJ)": 10.74}}, {"state": "the second arriving gas", "is": "a molecule of HF", "lengths_Å": {"F117–H118": 0.92}, "stiff_vibrations_per_cm": [4095], "bonded_neighbours_Å": {"F117": "H118 0.92", "H118": "F117 0.92"}, "bader_charges_e": {"F117": -0.72, "H118": 0.72}, "homo_lumo_gap_eV": {"r²SCAN+rVV10": 9.73, "HSE06-D3(BJ)": 10.74}}, {"state": "the surface after the step", "is": "a minimum", "lengths_Å": {"Ga92–F115": 2.01, "N83–H118": 1.01, "Ga92–N83": 1.98}, "stiff_vibrations_per_cm": [3604], "bonded_neighbours_Å": {"N83": "H118 1.01, Ga95 1.94, Ga71 1.97, Ga92 1.98", "Ga92": "N79 1.90, N83 1.98, N80 1.98, F115 2.01, F110 2.20", "F115": "Ga92 2.01, Ga89 2.04", "H118": "N83 1.01"}, "bader_charges_e": {"N83": -1.44, "Ga92": 1.82, "F115": -0.76, "H118": 0.35}, "gap_eV": {"r²SCAN+rVV10": 2.93, "HSE06-D3(BJ)": 3.7}, "band_edges_from_the_vacuum_eV": {"r²SCAN+rVV10": {"highest_filled": -8.11, "lowest_empty": -5.17}, "HSE06-D3(BJ)": {"highest_filled": -8.71, "lowest_empty": -5.01}}, "dipole_e_Å": -2.16, "other_bonds_since_the_reactants": "Ga86–F109, Ga89–F115, Ga90–F111, Ga90–F112 and Ga91–F110 formed, and N83–Ga87, Ga86–F106, Ga91–F112 and Ga92–F110 parted"}, {"state": "the leaving gas", "is": "a molecule of HF", "lengths_Å": {"F117–H116": 0.92}, "stiff_vibrations_per_cm": [4091], "bonded_neighbours_Å": {"H116": "F117 0.92", "F117": "H116 0.92"}, "bader_charges_e": {"H116": 0.72, "F117": -0.72}, "homo_lumo_gap_eV": {"r²SCAN+rVV10": 9.73, "HSE06-D3(BJ)": 10.74}}]}, "structures": {"about": "Positions in Å of the reacting groups and the atoms that hold them, with the vacuum along +z. The minima and saddles are r²SCAN+rVV10's. The slab is periodic in its plane, so two bonded atoms may be printed a cell apart.", "the surface before the step": "Ga71 -4.58 7.95 12.84; N79 -7.39 6.32 14.83; N80 -7.34 9.53 14.83; N83 -4.53 7.97 14.83; Ga87 -3.46 9.53 15.41; Ga89 -9.28 6.17 15.41; Ga92 -6.41 7.92 15.43; Ga95 -3.60 6.33 15.33; F110 -6.25 7.66 17.17", "the surface after the step": "Ga71 -4.62 7.93 12.79; N79 -7.46 6.23 14.59; N80 -7.31 9.50 14.86; N83 -4.80 7.72 14.74; Ga87 -3.20 10.12 15.85; Ga89 -9.20 6.33 15.44; Ga92 -6.65 7.72 15.44; Ga95 -3.70 6.24 15.35; F110 -5.84 6.09 16.67; F115 -8.22 7.60 16.69; H118 -4.42 8.53 15.21"}, "notes_on_the_results": {"doubts": ["The slab is undoped, so the field of the crystal's spontaneous polarisation isn't screened by carriers. In the pattern that was calculated for this cell, two F in three lean into uneven bridges.", "By the surface after the step, Ga90–F112 formed too. The equation doesn't show that, and the energies include it."]}, "run_times": ["search for the step's paths with the learned potential PET-MAD and D3(BJ), 2 runs (118 atoms): 6,852 to 16,646 s each on 16 vCPUs (AMD EPYC, Intel Xeon).", "starts for a second search with the learned potential PET-MAD and D3(BJ), 2 runs (118 atoms): 513 to 520 s each on 8 vCPUs (AMD EPYC).", "searches for saddles and their ends with a learned potential, and not DFT, 2 runs (118 atoms): 217 to 352 s each on one shared H100.", "search for the lowest product with the learned potential PET-MAD and D3(BJ), 2 runs (116 to 118 atoms): 347 to 414 s each on 16 vCPUs (AMD EPYC).", "r²SCAN+rVV10 relaxation, with the learned potential PET-MAD choosing the steps, 6 runs (114 to 116 atoms): 91 to 175 s each on 16 vCPUs (AMD EPYC, Intel Xeon).", "r²SCAN+rVV10 single point, with a search for lower electronic states, 6 runs (114 to 116 atoms): 95 to 461 s each on 16 vCPUs (AMD EPYC, Intel Xeon).", "r²SCAN+rVV10 relaxation of a molecule in the DFT code, with the learned potential PET-MAD choosing the steps, 2 runs (2 atoms): 11 to 12 s each on 8 vCPUs (AMD EPYC).", "r²SCAN+rVV10 single point of a molecule in the DFT code, with a search for lower electronic states, 2 runs (2 atoms): 17 to 28 s each on 8 vCPUs (AMD EPYC, Intel Xeon).", "first guesses at the step's saddles with the learned potential PET-MAD and D3(BJ) (116 atoms): 208 s on 16 vCPUs (Intel Xeon).", "relaxations with a learned potential, and not DFT (116 atoms): 56 s on one shared H100.", "checks of the proposed structures with the learned potential PET-MAD and D3(BJ) (116 atoms): 21 s on 8 vCPUs (AMD EPYC).", "rev-vdW-DF2 single point of a molecule in the DFT code, with a search for lower electronic states, 2 runs (2 atoms): 9 to 13 s each on 8 vCPUs (AMD EPYC).", "RPBE single point of a molecule in the DFT code, with a search for lower electronic states, 2 runs (2 atoms): 6 to 8 s each on 8 vCPUs (AMD EPYC).", "HSE06-D3(BJ) single point of a molecule in the DFT code, with a search for lower electronic states, 2 runs (2 atoms): 12 to 14 s each on 8 vCPUs (AMD EPYC).", "ωB97M-V single point of a molecule in the DFT code, with a search for lower electronic states, 2 runs (2 atoms): 30 to 36 s each on 8 vCPUs (AMD EPYC).", "rev-vdW-DF2 single point, with a search for lower electronic states, 2 runs (114 to 116 atoms): 121 to 146 s each on 16 vCPUs (Intel Xeon, Intel Xeon 6975P-C).", "RPBE single point, with a search for lower electronic states, 2 runs (114 to 116 atoms): 114 to 144 s each on 16 vCPUs (AMD EPYC, Intel Xeon).", "HSE06-D3(BJ) single point, with a search for lower electronic states (114 atoms): 1,174 s on 16 vCPUs (Intel Xeon).", "ωB97M-V single point, with a search for lower electronic states, 2 runs (114 to 116 atoms): 2,546 to 3,915 s each on 16 vCPUs (AMD EPYC).", "HSE06-D3(BJ) single point, with a search for lower electronic states (116 atoms): 33 s on one H100.", "r²SCAN+rVV10 force constants by finite differences in the DFT code, 2 runs (114 to 116 atoms): 786 to 1,235 s each on 16 vCPUs (AMD EPYC).", "r²SCAN+rVV10 force constants by finite differences in the DFT code, 2 runs (2 atoms): 25 to 31 s each on 8 vCPUs (AMD EPYC)."]}